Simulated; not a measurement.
{"material": "amorphous SiO₂/largely crystalline HfO₂ with an oxide layer of 75% Lu and 25% Dy", "family": "dipole layers between amorphous silica and largely crystalline hafnia", "design": {"dopant": "Dy", "codopant": "Lu", "share": 75}, "added_cations_1e14_per_cm2": {"Dy": 1.81, "Lu": 5.44}, "method": "Learned potentials made this structure. NEP89 quenched the two films, and PET-MAD relaxed them, and then, with every mass set to 25 u, melted the middle of the stack at 5000 K, held it at 3200 K for 4.5 ps, cooled it to 1400 K in 9 ps and then to 100 K, and relaxed it. r²SCAN in our DFT code at 500 eV (PAW, Γ point, dipole correction) then relaxed it for up to 12 steps, towards 0.12 eV/Å. Atoms tagged 0 stayed where the potentials put them, and those tagged 2 moved as one body. The undoped stacks' and crystalline oxides' values were calculated beforehand in our DFT code, with the same PAW files. A threshold shift is the vacuum step of a blank, which is the same stack with a layer of HfO₂, less this stack's. The learned potential is poor for open 4f shells, so it melted Y in place of Dy, and only the DFT relaxation tells the two apart. There Dy is trivalent, with its 4f electrons held in the core, so their levels are left out of the gap.", "check_against_measurements": "This method missed its check: for six elements, differences between mean shifts were 0.32 V off, where 0.25 was allowed and predicting no change gives 0.44. That supports a large change's direction, and not its size. The other quantities are unchecked. Measured with Dy alone, in other stacks: about −0.25 V from a 1 nm cap, of which an unknown share reached the interface (Van Elshocht et al., Journal of Vacuum Science and Technology B 27, 209, 2009). No measured shift was compared for Lu.", "limits": "There is no silicon channel, gate metal or fixed charge, and the layer was put at the interface by hand. The potentials have no explicit long-range electrostatics. PET-MAD's energies favour large dipoles more than r²SCAN's do, so it probably exaggerates differences between layers. The slab's free faces can set its gap. The melt's height is fixed by an assumed volume for each oxide, which the added thickness mostly repeats.", "note": "This is one small glass. Its step scatters from glass to glass by 0.6 to 1.2 V, depending on the layer, so only the mean of many is a prediction. A state's shares are as our DFT code divides it among the atoms, and another division would give other shares.", "caution": "Some of these results are doubtful; see the notes after them.", "zero_of_the_shifts": "The blank only adds HfO₂ to HfO₂, which should shift nothing, yet its vacuum step lies 0.26 ± 0.05 V from that of the stack with no layer, for an unknown cause. So the zero of these shifts is unsure by about that much, and those from the blank were mostly more negative than the measured ones.", "threshold_shift_of_all_cells_V": {"mean": -0.384, "standard_error": 0.072, "cells": 127, "mean_from_the_stack_with_no_layer": -0.117}, "r2SCAN": {"vacuum_step_hafnia_less_silica_eV": -0.819, "slab_gap_eV": 3.89, "highest_filled_state_shares": {"O": 0.93, "Si": 0.0, "Hf": 0.04, "Lu": 0.02, "Dy": 0.0}, "lowest_empty_state_shares": {"O": 0.41, "Si": 0.0, "Hf": 0.57, "Lu": 0.02, "Dy": 0.0}, "threshold_shift_V": -0.283, "largest_force_left_eV_per_angstrom": 0.062, "dopants": {"Dy": {"effective_coordination_number": 5.45, "oxygen_bond_angstrom": 2.273, "share_of_its_oxygens_on_Si": 0.33, "share_of_its_oxygens_on_Hf": 0.67}, "Lu": {"effective_coordination_number": 5.3, "oxygen_bond_angstrom": 2.197, "share_of_its_oxygens_on_Si": 0.44, "share_of_its_oxygens_on_Hf": 0.59}}, "Si_O_Si_bridges": 41, "oxygens_on_one_Si": 13, "O_O_bonds": 0}, "structure_from_the_learned_potentials": {"cell_angstrom": [10.5, 10.5, 29.0], "elements": "O Si O Si O O Si Si O Si O Si O O O O Si O O O O Si Si O O O Si O O O O O Si O O O O Si O O O O Si O O Si Si Si O O O Si O O Si O O O O O O Si Si O O O O O Si Si Si Si O O O O O Hf O Hf O Hf O O O O Hf O O O Hf O O O Hf Hf O O O O O Hf O O O Hf O O O O O Hf Hf Hf Hf Hf Hf O O Hf O O O O Hf Hf O Hf O O Hf O Hf O O O O Hf Hf Hf O O O O Lu O O O O Lu O Dy Lu O Lu O O O Lu O O Lu Dy O", "tags": "11000111100000111010100001100110101010001001010000001100100111111111110012121112111122121221121111122122122212211212212221221212222211112212121111111111111111111111", "positions_angstrom": [[10.301, 1.628, 12.485], [7.118, 3.592, 10.854], [5.775, 4.204, 5.589], [0.482, 7.724, 6.232], [7.397, 4.171, 7.599], [2.949, 3.711, 10.0], [6.502, 9.923, 11.706], [0.739, 8.821, 12.098], [6.188, 3.834, 12.101], [7.151, 4.893, 6.152], [1.87, 5.605, 8.468], [2.647, 4.184, 8.478], [4.549, 8.046, 6.49], [10.038, 4.964, 7.464], [6.788, 2.546, 9.65], [7.329, 4.995, 9.99], [6.411, 6.312, 9.822], [0.224, 9.252, 5.688], [7.811, 7.501, 9.713], [6.677, 8.81, 7.603], [5.199, 9.073, 12.22], [1.114, 0.074, 6.141], [10.056, 5.0, 5.833], [2.691, 8.866, 8.394], [0.391, 0.531, 7.509], [9.425, 1.614, 15.653], [1.954, 3.906, 11.283], [0.072, 7.45, 7.808], [1.223, 1.496, 5.359], [10.037, 6.055, 9.926], [0.349, 9.782, 13.33], [8.544, 4.627, 5.328], [2.768, 8.955, 10.003], [0.797, 4.043, 5.352], [3.79, 10.162, 10.347], [3.434, 2.932, 5.644], [5.635, 6.635, 11.121], [5.918, 7.465, 7.121], [4.088, 4.281, 7.743], [10.306, 6.548, 5.35], [1.74, 7.74, 12.771], [8.363, 1.619, 7.694], [0.286, 5.98, 8.488], [0.547, 3.356, 10.67], [2.669, 10.062, 6.194], [0.389, 6.051, 15.875], [9.507, 0.617, 8.316], [7.537, 9.067, 8.949], [5.611, 6.534, 8.414], [2.092, 7.518, 6.18], [8.942, 9.605, 8.421], [4.738, 3.371, 6.546], [8.523, 2.975, 11.441], [9.771, 1.198, 9.828], [7.131, 2.637, 8.084], [1.788, 3.089, 7.606], [8.231, 6.321, 12.136], [5.706, 2.26, 7.317], [6.842, 6.506, 6.184], [0.389, 6.559, 17.43], [3.17, 7.528, 10.673], [9.939, 2.262, 11.048], [2.732, 6.684, 12.018], [1.757, 5.488, 11.512], [3.766, 5.988, 13.05], [1.344, 9.389, 10.701], [5.691, 0.859, 11.861], [7.789, 9.697, 12.604], [4.283, 10.445, 11.884], [9.035, 6.885, 10.874], [1.808, 2.898, 5.968], [3.081, 8.616, 6.828], [6.828, 1.414, 15.055], [2.009, 9.05, 23.668], [6.56, 1.345, 17.637], [5.51, 9.048, 23.664], [6.776, 4.009, 17.268], [0.201, 5.892, 19.28], [1.751, 0.003, 20.023], [3.76, 2.651, 23.23], [9.316, 0.184, 19.964], [4.014, 3.167, 19.776], [7.173, 6.306, 18.389], [10.3, 7.351, 14.996], [3.762, 4.12, 21.839], [7.262, 4.119, 21.848], [5.669, 2.575, 16.184], [2.018, 6.607, 23.612], [5.254, 4.422, 15.081], [0.259, 4.123, 21.851], [7.259, 2.646, 23.234], [6.846, 6.839, 14.67], [5.484, 0.108, 20.125], [9.009, 6.606, 23.619], [10.408, 3.093, 16.534], [0.292, 2.193, 19.616], [2.103, 2.739, 20.053], [5.184, 7.939, 19.627], [5.991, 2.698, 19.832], [2.013, 3.799, 23.66], [7.264, 1.394, 21.648], [0.284, 9.239, 19.268], [3.768, 6.648, 21.654], [0.252, 1.397, 21.653], [10.226, 9.566, 17.358], [5.512, 5.237, 22.136], [0.257, 9.369, 21.854], [7.262, 6.647, 21.657], [2.111, 8.019, 19.228], [3.758, 9.368, 21.847], [9.008, 3.798, 23.668], [7.261, 4.219, 19.202], [0.253, 9.295, 15.462], [3.761, 7.899, 23.24], [3.715, 6.571, 19.292], [0.259, 7.902, 23.247], [9.01, 5.238, 22.144], [1.504, 2.855, 15.434], [5.511, 1.354, 23.6], [7.26, 7.899, 23.244], [3.758, 1.393, 21.648], [9.487, 7.751, 19.607], [7.262, 9.366, 21.849], [5.511, 6.604, 23.613], [2.708, 1.39, 16.792], [0.258, 2.65, 23.238], [9.824, 4.822, 15.738], [5.511, 10.482, 22.131], [0.262, 6.649, 21.662], [9.008, 9.05, 23.672], [2.008, 10.486, 22.137], [5.507, 3.796, 23.66], [7.285, 7.816, 19.586], [3.654, 10.419, 17.527], [0.154, 3.99, 18.441], [8.931, 5.167, 20.066], [2.008, 1.358, 23.604], [9.008, 10.486, 22.137], [7.186, 0.994, 19.517], [2.013, 5.239, 22.138], [3.1, 0.289, 12.82], [9.006, 1.355, 23.611], [1.836, 5.651, 15.353], [0.841, 1.594, 17.8], [5.898, 5.7, 13.016], [5.136, 5.02, 19.93], [3.901, 2.105, 15.291], [6.845, 9.872, 10.109], [3.962, 2.8, 17.829], [6.039, 5.904, 16.502], [7.421, 9.486, 18.552], [8.057, 0.114, 16.72], [8.441, 7.797, 13.767], [8.571, 2.598, 19.24], [3.724, 9.657, 19.39], [4.219, 6.247, 17.472], [2.094, 5.4, 19.974], [8.805, 9.606, 14.97], [1.612, 1.354, 13.678], [1.724, 0.103, 15.463], [2.391, 3.226, 12.681], [3.124, 4.246, 14.554], [8.418, 1.086, 13.684], [9.825, 8.111, 11.606]]}, "structure_after_r2SCAN": {"cell_angstrom": [10.5, 10.5, 29.0], "elements": "O Si O Si O O Si Si O Si O Si O O O O Si O O O O Si Si O O O Si O O O O O Si O O O O Si O O O O Si O O Si Si Si O O O Si O O Si O O O O O O Si Si O O O O O Si Si Si Si O O O O O Hf O Hf O Hf O O O O Hf O O O Hf O O O Hf Hf O O O O O Hf O O O Hf O O O O O Hf Hf Hf Hf Hf Hf O O Hf O O O O Hf Hf O Hf O O Hf O Hf O O O O Hf Hf Hf O O O O Lu O O O O Lu O Dy Lu O Lu O O O Lu O O Lu Dy O", "tags": "11000111100000111010100001100110101010001001010000001100100111111111110012121112111122121221121111122122122212211212212221221212222211112212121111111111111111111111", "positions_angstrom": [[10.288, 1.751, 12.483], [7.124, 3.658, 10.845], [5.775, 4.204, 5.589], [0.482, 7.724, 6.232], [7.397, 4.171, 7.599], [2.954, 3.712, 9.992], [6.497, 10.23, 11.556], [0.7, 8.942, 12.05], [6.294, 3.896, 12.169], [7.151, 4.893, 6.152], [1.87, 5.605, 8.468], [2.647, 4.184, 8.478], [4.549, 8.046, 6.49], [10.038, 4.964, 7.464], [6.787, 2.607, 9.65], [7.327, 5.052, 9.993], [6.395, 6.356, 9.829], [0.224, 9.252, 5.688], [7.775, 7.551, 9.726], [6.677, 8.81, 7.603], [5.269, 9.308, 12.121], [1.114, 0.074, 6.141], [10.056, 5.0, 5.833], [2.691, 8.866, 8.394], [0.391, 0.531, 7.509], [9.022, 2.178, 15.532], [1.914, 4.007, 11.213], [0.072, 7.45, 7.808], [1.223, 1.496, 5.359], [10.006, 6.121, 9.92], [0.449, 9.924, 13.279], [8.544, 4.627, 5.328], [2.749, 9.076, 9.981], [0.797, 4.043, 5.352], [3.737, 10.315, 10.282], [3.434, 2.932, 5.644], [5.581, 6.676, 11.099], [5.918, 7.465, 7.121], [4.088, 4.281, 7.743], [10.306, 6.548, 5.35], [1.63, 7.778, 12.662], [8.363, 1.619, 7.694], [0.286, 5.98, 8.488], [0.517, 3.431, 10.59], [2.669, 10.062, 6.194], [0.127, 6.454, 15.674], [9.507, 0.617, 8.316], [7.537, 9.067, 8.949], [5.611, 6.534, 8.414], [2.092, 7.518, 6.18], [8.942, 9.605, 8.421], [4.738, 3.371, 6.546], [8.524, 3.008, 11.412], [9.78, 1.222, 9.818], [7.131, 2.637, 8.084], [1.788, 3.089, 7.606], [8.206, 6.482, 12.145], [5.706, 2.26, 7.317], [6.842, 6.506, 6.184], [0.156, 7.108, 17.178], [3.202, 7.679, 10.658], [9.956, 2.302, 11.018], [2.676, 6.794, 11.92], [1.75, 5.599, 11.332], [3.688, 6.113, 12.969], [1.316, 9.494, 10.648], [5.616, 1.114, 11.672], [7.804, 10.156, 12.44], [4.267, 10.627, 11.798], [9.036, 6.982, 10.88], [1.808, 2.898, 5.968], [3.081, 8.616, 6.828], [6.505, 1.72, 14.898], [1.796, 9.639, 23.482], [6.413, 1.852, 17.477], [5.296, 9.637, 23.478], [6.528, 4.475, 17.129], [-0.01, 6.461, 19.066], [1.553, 0.557, 19.849], [3.546, 3.239, 23.044], [9.089, 0.74, 19.8], [3.825, 3.702, 19.619], [6.972, 6.841, 18.168], [10.032, 7.708, 14.758], [3.549, 4.709, 21.653], [7.048, 4.708, 21.662], [5.439, 2.966, 16.056], [1.804, 7.196, 23.426], [5.089, 4.77, 14.944], [0.045, 4.712, 21.665], [7.045, 3.235, 23.048], [6.672, 7.215, 14.515], [5.268, 0.668, 19.937], [8.795, 7.195, 23.433], [10.148, 3.531, 16.384], [0.071, 2.79, 19.468], [1.899, 3.305, 19.855], [4.961, 8.457, 19.416], [5.792, 3.236, 19.662], [1.799, 4.388, 23.474], [7.05, 1.982, 21.462], [0.053, 9.81, 19.113], [3.554, 7.237, 21.468], [0.038, 1.986, 21.467], [9.925, 10.054, 17.219], [5.298, 5.826, 21.95], [0.043, 9.957, 21.668], [7.049, 7.235, 21.471], [1.867, 8.562, 18.998], [3.544, 9.957, 21.661], [8.794, 4.386, 23.482], [7.059, 4.746, 19.032], [0.074, 9.606, 15.388], [3.547, 8.488, 23.054], [3.488, 7.102, 19.074], [0.046, 8.49, 23.061], [8.796, 5.827, 21.958], [1.244, 3.217, 15.303], [5.297, 1.943, 23.414], [7.046, 8.487, 23.058], [3.545, 1.982, 21.462], [9.272, 8.298, 19.418], [7.048, 9.954, 21.664], [5.297, 7.193, 23.427], [2.451, 1.867, 16.733], [0.044, 3.239, 23.052], [9.544, 5.25, 15.592], [5.297, 11.071, 21.945], [0.048, 7.238, 21.476], [8.794, 9.638, 23.486], [1.794, 11.074, 21.951], [5.293, 4.385, 23.474], [7.08, 8.32, 19.404], [3.505, 10.932, 17.385], [-0.051, 4.552, 18.26], [8.722, 5.746, 19.88], [1.794, 1.947, 23.418], [8.794, 11.075, 21.952], [6.998, 1.518, 19.342], [1.799, 5.828, 21.952], [3.128, 0.438, 12.796], [8.792, 1.944, 23.425], [1.569, 6.016, 15.173], [0.554, 2.077, 17.683], [5.849, 5.814, 13.025], [4.913, 5.571, 19.744], [3.638, 2.477, 15.178], [6.817, 10.007, 9.981], [3.761, 3.28, 17.668], [5.815, 6.358, 16.356], [7.204, 9.998, 18.406], [7.814, 0.516, 16.518], [8.249, 8.213, 13.604], [8.368, 3.158, 19.058], [3.514, 10.171, 19.25], [3.962, 6.697, 17.266], [1.868, 5.972, 19.792], [8.726, 10.073, 14.774], [1.618, 1.532, 13.627], [1.476, 0.482, 15.482], [2.314, 3.411, 12.642], [2.902, 4.574, 14.48], [8.154, 1.638, 13.538], [9.751, 8.302, 11.522]]}, "notes_on_the_results": {"known_limit": "Where our DFT code holds a lanthanide's 4f shell in the core, it uses pslibrary's PAW files with an added f projector. That projector was set by agreement with VASP, so a repeat in VASP isn't wholly independent. "}, "run_times": ["melt and quench of 2 cells with the learned potential PET-MAD, 64 runs (164 atoms): 2,667 to 5,602 s each on 4 vCPUs (AMD EPYC, Intel Xeon).", "r²SCAN relaxation in our DFT code, 127 runs (164 atoms): 112 to 2,844 s each on 16 vCPUs (AMD EPYC, Intel Xeon).", "HSE06 single point in our DFT code, 4 runs (164 atoms): 563 to 2,771 s each on 16 vCPUs (AMD EPYC, Intel Xeon)."]}